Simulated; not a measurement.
{"material": "amorphous In₂O₃", "defect": "electrons trapped by the film itself, singly and as a closed-shell pair", "method": "These results are calculated by density functional theory, in the hybrid HSE06 unless a key names another functional. The film is modelled by 6 periodic cells, with no surface, which were chosen from 8 for a low energy and a wide gap. First the learned potential PET-MAD-S 1.6 quenched them from the melt at about 60 K/ps, with springs to keep hot anions from pairing. r²SCAN then aged each by keeping whichever of over 100 local disturbances lowered it, and r²SCAN+rVV10 relaxed it to zero stress. Plain r²SCAN then relaxed its atoms once more. Each site is one cell, with the deepest trap that was found in it at each charge. A pair can lie elsewhere than a single carrier, or switch several bonds, so U needn't be one trap's. Our plane-wave PAW DFT code relaxed each charge at fixed volume and spin, first in r²SCAN (500 eV) from distorted starts and from the neighbouring charges' structures, and then in HSE06 (450 eV) from the best of those, at the k-point (¼, ¼, ¼), with Γ too for the band edges. Spin–orbit coupling and zero-point motion are left out. Charged cells have Kumagai and Oba's correction, and vertical levels that of Gake et al., both in our own code, with the film's dielectric constants from perturbation theory in r²SCAN, at Γ in one to three of its cells.", "known_error": "In our tests, mostly on vacancies, H and main-group guests in oxides and nitrides, a site's thermodynamic level in HSE06 moved by 0.05 eV in VASP at the same structures (root mean square), by 0.2 in a cell four times as large, and by 0.2 with 60% more starts, which moved a mean of six sites by 0.1. Most hardly moved, and a few by 1 eV or more. Those starts moved HSE06's vertical levels by 0.4 eV, and formation energies in both HSE06 and r²SCAN by 0.2, apart from two sites in Si₃N₄. Where we compared them, HSE06's gaps of such cells lay from about 1.5 eV under measured ones (SiO₂ and AlN) to about 1 over (Nb₂O₅), so whether a level near an edge is in a real film's gap isn't settled.", "check_against_measurements": "In HSE06, eleven vertical levels in amorphous oxides were 0.9 eV from measured absorption, photoemission and detrapping energies (root mean square), which misses our bar of 0.6, though an absorption also has the attraction that these leave out. The error in a change was 1.2 eV, against 2.1 for predicting none. HSE06's thermodynamic levels in two silicate glasses failed against redox potentials in melts: under 80% of pairs were in order, and changes were worse than predicting none. A melt compensates each charge and these cells don't, and the errors follow the defect's charge, by about 1 eV for each unit.", "definitions": "A level is the Fermi level at which two relaxed charges are equal in energy, whatever barrier lies between them. A vertical level keeps the atoms of its first charge, and has no attraction between electron and hole. Each method's edges are its own highest filled and lowest empty levels of the same cell with nothing added. They can be tail states, and they and the film's own traps can lie on the miscoordinated atoms that a fast quench leaves. U is the level at which a charge gains an electron less that at which it loses one. A carrier counts as spread if under about half of it lies in a sphere of 15 atoms' volume. So small a cell can't hold a shallow, hydrogen-like state. A state with no unpaired electron is spin-restricted. Each method has its own state of each charge, which is the lowest that it found, except that one with a spread carrier has to be 0.7 eV lower to count. Charges that weren't tried can be lower, as the film itself can trap further carriers. A bond is any contact within 0.45 Å of the covalent radii's sum that no third atom bridges at over 80°. An atom's spin or share is that in its Voronoi cell.", "charges_tried": ["0", "−1", "−2"], "site": "1 of 6", "the_host_cells_atoms_by_number_of_bonds_in_r2scan": {"In": {"5": 13, "6": 28, "7": 1}, "O": {"3": 12, "4": 51}}, "structure_before_relaxing_made_from_the_r2scan_host": {"lattice_angstrom": [[11.032, 0.12, -0.12], [0.121, 11.403, -0.137], [-0.122, -0.139, 10.785]], "positions_angstrom": {"In1": [1.84, 6.7, 9.29], "In2": [9.65, 4.87, 6.31], "In3": [7.88, 2.33, 7.94], "In4": [6.54, 10.0, 7.52], "In5": [6.27, 4.1, 5.9], "In6": [9.14, 10.82, 5.7], "In7": [10.49, 5.0, 2.98], "In8": [1.48, 9.78, 8.03], "In9": [4.71, 3.44, 9.56], "In10": [9.07, 2.32, 4.21], "In11": [7.63, 8.54, 10.56], "In12": [1.3, 7.07, 5.53], "In13": [3.9, 9.38, 10.35], "In14": [7.4, 5.58, 8.67], "In15": [5.98, 8.79, 2.44], "In16": [9.4, 11.39, 9.0], "In17": [10.43, 6.89, 0.0], "In18": [6.09, 0.4, -0.04], "In19": [8.51, 10.86, 2.52], "In20": [4.2, 5.75, 4.13], "In21": [5.63, 0.68, 4.68], "In22": [3.38, 11.33, 2.55], "In23": [8.11, 2.72, 0.98], "In24": [0.84, 10.87, 4.02], "In25": [10.73, 3.53, 9.24], "In26": [0.56, 1.65, 6.93], "In27": [2.47, 4.25, 6.71], "In28": [9.64, 7.98, 3.02], "In29": [0.61, 9.61, 0.47], "In30": [5.18, 3.11, 2.17], "In31": [4.46, 6.92, 7.6], "In32": [0.08, 1.75, 1.26], "In33": [7.37, 5.61, 2.56], "In34": [3.83, 9.44, 5.34], "In35": [2.07, 2.82, 3.87], "In36": [2.38, 7.63, 2.38], "In37": [2.73, 0.99, 10.05], "In38": [7.23, 7.51, 5.22], "In39": [3.84, 1.33, 7.13], "In40": [9.63, 8.28, 7.76], "In41": [2.28, 4.39, 0.65], "In42": [5.04, 6.34, 0.45], "O43": [11.32, 8.32, 9.04], "O44": [1.25, 2.34, 10.48], "O45": [8.19, 3.18, 5.94], "O46": [7.68, 1.35, 9.94], "O47": [2.03, 0.44, 7.96], "O48": [2.35, 4.81, 4.66], "O49": [10.49, 6.82, 6.45], "O50": [4.59, 5.3, 6.25], "O51": [3.22, 8.25, 8.75], "O52": [1.77, 9.74, 2.3], "O53": [2.76, 11.08, 4.61], "O54": [3.21, 3.07, 8.21], "O55": [5.43, 2.2, 6.05], "O56": [7.74, 0.29, 7.35], "O57": [4.25, 8.27, 1.21], "O58": [9.4, 1.28, 2.34], "O59": [3.17, 7.62, 4.33], "O60": [4.07, -0.02, 0.77], "O61": [2.27, 2.23, 5.83], "O62": [5.77, 9.8, 9.49], "O63": [5.76, 6.7, 9.25], "O64": [0.51, 6.91, 3.53], "O65": [2.31, 6.27, 7.27], "O66": [6.32, 3.76, 8.32], "O67": [4.71, 1.2, 9.24], "O68": [3.56, 5.47, -0.8], "O69": [9.75, 8.83, 0.98], "O70": [7.11, 10.25, 1.09], "O71": [8.75, 7.01, 9.4], "O72": [9.45, 6.16, 1.63], "O73": [8.15, 9.0, 6.35], "O74": [1.39, 7.55, 0.58], "O75": [6.29, 4.51, 0.84], "O76": [9.89, 3.36, 0.29], "O77": [3.86, 2.96, 0.55], "O78": [7.71, 0.51, 4.41], "O79": [5.44, 8.33, 6.4], "O80": [8.49, 3.82, 2.78], "O81": [10.48, 10.32, 7.35], "O82": [6.51, 1.6, 1.68], "O83": [0.45, 3.77, 7.38], "O84": [7.8, 9.0, 3.48], "O85": [1.85, 9.01, 6.16], "O86": [5.81, 4.33, 3.77], "O87": [10.61, 3.81, 4.65], "O88": [10.48, 0.92, 5.24], "O89": [7.49, 5.86, 6.55], "O90": [0.61, 5.17, 10.15], "O91": [10.02, 1.73, 8.23], "O92": [4.06, 1.83, 3.42], "O93": [5.01, 10.98, 6.34], "O94": [8.71, 6.36, 4.12], "O95": [8.34, 9.6, 8.96], "O96": [6.86, 7.3, 1.11], "O97": [2.03, 10.34, 10.03], "O98": [5.9, 6.99, 3.65], "O99": [10.11, 9.96, 3.85], "O100": [1.35, 1.07, 2.79], "O101": [1.04, 3.75, 2.24], "O102": [5.05, 10.3, 3.54], "O103": [3.52, 5.69, 2.01], "O104": [8.98, 4.29, 8.34], "O105": [10.66, 11.5, -0.05]}}, "gap_in_hse06_ev": 2.2, "gap_in_r2scan_ev": 1.18, "levels": [{"charges": "0/−1", "above_valence_edge_in_hse06_ev": null, "below_conduction_edge_in_hse06_ev": null, "notes_on_hse06": ["Here there is no value, as a carrier is spread over the cell at charge −1."]}, {"charges": "−1/−2", "above_valence_edge_in_hse06_ev": null, "below_conduction_edge_in_hse06_ev": null, "notes_on_hse06": ["Here there is no value, as a carrier is spread over the cell at charge −1 and −2."]}, {"charges": "0/−2", "above_valence_edge_in_hse06_ev": null, "below_conduction_edge_in_hse06_ev": null, "notes_on_hse06": ["Here there is no value, as a carrier is spread over the cell at charge −2."]}], "states_in_hse06": [{"charge": "0", "unpaired_electrons": 0, "lowest_of_the_charges_tried_at_fermi_levels": "throughout the gap", "unpaired_electrons_tried_in_either_method": [0], "starts": {"HSE06": 1, "r²SCAN": 1}, "largest_force_ev_per_angstrom": 0.047}, {"charge": "−1", "unpaired_electrons": 1, "carriers": "some spread over the cell", "atoms_with_most_spin": [{"atom": "In21", "spin": 0.02, "bonds": "O at 2.05, O at 2.10, O at 2.17, O at 2.22, O at 2.30 Å"}], "unpaired_electrons_tried_in_either_method": [1], "starts": {"HSE06": 6, "r²SCAN": 11}, "largest_force_ev_per_angstrom": 0.008}, {"charge": "−2", "unpaired_electrons": 0, "carriers": "some spread over the cell", "unpaired_electrons_tried_in_either_method": [0], "starts": {"HSE06": 1, "r²SCAN": 26}, "largest_force_ev_per_angstrom": 0.037}]}